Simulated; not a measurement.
{"formula": "Cu2ZnGeS4", "space_group": "I-4", "property": "relaxed structure and ground state", "method": {"name": "r²SCAN-L", "program": "VASP 6.6.1", "in_general": "The crystal is relaxed with density functional theory in VASP, a plane-wave PAW code, using r²SCAN-L, a meta-GGA functional that takes the density's Laplacian in place of the orbitals' kinetic energy, with spin. DFT starts from a learned potential's guess (PET-MAD or PET-OMat) where that lies near the starting structure, and from the starting structure too where the guess goes far. A few collinear magnetic orders are tried wherever a moment survives, and the relaxation keeps the starting symmetry unless such an order lowers it. All this is at 0 K, for perfectly ordered crystals, without zero-point energy, spin–orbit coupling, a Hubbard U or long-range dispersion forces. VASP gives the energies, forces and stresses, and our own optimiser moves the atoms and the cell, with the stress corrected for the finite cutoff. With moments it converges badly in VASP at these settings. In our tests on 16 small magnets a tenth of its runs failed, and only four crystals had a result after four or more hours on 16 CPUs. Four elements that it doesn't take here converged in it to energies that seem too low by over 0.1 eV per atom, and a compound could do the same.", "caveats": ["In our tests this functional took one or more elements, which it isn't run on, to energies that seem too low by over 0.1 eV per atom. A compound could do the same."]}, "structure": {"cell": {"a": 5.325, "c": 10.554}, "sites": [["Cu", "2a", 0, 0, 0], ["Cu", "2c", 0, 0.5, 0.25], ["Zn", "2b", 0, 0, 0.5], ["Ge", "2d", 0, 0.5, 0.75], ["S", "8g", 0.2424, 0.2505, 0.8729]], "relaxed_in": "r²SCAN-L", "starting_structure": "a calculated one from the Materials Cloud three-dimensional crystals database, as copied in the data set Massive Atomic Diversity", "before_relaxation": {"space_group": "I-4", "cell": {"a": 5.267, "c": 10.484}, "sites": [["Cu", "2a", 0, 0, 0], ["Cu", "2c", 0, 0.5, 0.25], ["Zn", "2b", 0, 0, 0.5], ["Ge", "2d", 0, 0.5, 0.75], ["S", "8g", 0.2442, 0.2461, 0.8736]]}}, "values": {"volume_Å3_per_atom": 18.7, "density_g_per_cm3": 4.36, "formation_energy_eV_per_atom": -0.528, "band_gap_eV": 0.77, "least_direct_gap_eV": 0.77, "magnetic_order": "none"}, "notes_on_the_results": {"notes": ["Relaxed Cu₂ZnGeS₄: space group I-4, 8 atoms in the primitive cell, 18.70 Å³ per atom, 4.36 g/cm³", "Neighbours: Cu1 has 4 S at 2.29 Å [CuS₄ tetrahedron]. Cu2 has 4 S at 2.31 Å [CuS₄ tetrahedron]. Zn has 4 S at 2.33 Å [ZnS₄ tetrahedron]. Ge has 4 S at 2.26 Å [GeS₄ tetrahedron]. S has 1 Ge at 2.26 Å, 2 Cu at 2.29 and 2.31 Å and 1 Zn at 2.33 Å. The shortest Cu–Cu distance is 3.75 Å, Cu–Zn 3.75 Å, Cu–Ge 3.75 Å and Zn–Ge 3.75 Å.", "Formation energy: −0.528 eV per atom, from fcc Cu (space group Fm-3m), hcp Zn (space group P6_3/mmc), Ge (space group Fd-3m) and orthorhombic S₈ (space group Fddd).", "Magnetism: no moments survive from a start with parallel spins.", "Band gap (r²SCAN-L): 0.77 eV, direct, at Γ."]}, "run_times": {"this_calculation": ["VASP, r²SCAN-L single point, 2 runs (8 atoms): 2.0 min (32 k-points, spin-polarised, light settings) and 3.0 min (128 k-points) on 4 vCPUs (AMD EPYC).", "The learned potential PET-OMat, finite-difference Hessian to precondition DFT's relaxation (8 atoms): 12 s on 4 vCPUs (Intel Xeon).", "VASP, r²SCAN-L relaxation (8 atoms, 75 k-points, 3 steps): 2.3 min on 16 vCPUs (AMD EPYC).", "VASP, r²SCAN-L single point with band energies (8 atoms, 128 k-points, bands at 129 k-points): 2.8 min on 16 vCPUs (AMD EPYC).", "Together these used 1.7 vCPU-hours."]}}